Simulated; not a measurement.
{"formula": "Bi2O3", "space_group": "P2_1/c", "property": "effective masses", "method": {"name": "r²SCAN without spin–orbit coupling or phonons, as the bare bands' conductivity masses, averaged over each edge's carriers at 300 K", "program": "The DFT code and BoltzTraP2 26.3.1", "known_error": "Without spin–orbit coupling, masses in compounds of Tl, Pb, Bi, Po or At can be far off, and in our tests on two lead chalcogenides were about four times the measured ones or more."}, "notes": ["A carrier's mass is the harmonic mean over directions.", "The distance to the next band is the least at one k-point, among the states within 0.1 eV of the edge.", "Spin–orbit coupling on its heavy atoms can change the masses markedly.", "Coordinates of k are in the reciprocal axes of the conventional cell.", "The remaining notes are on the crystal's structure and ground state.", "With spin–orbit coupling a gap in r²SCAN is usually too narrow, so it needn't be nearer the real one than the gap without."], "caution": "The crystal's structure or ground state is in some doubt; see the notes after the results.", "structure": {"cell": {"a": 9.309, "b": 7.342, "c": 10.114, "beta": 102.54}, "sites": [["Bi", "4e", 0.073, 0.1275, 0.1643], ["Bi", "4e", 0.2103, 0.5943, 0.0732], ["Bi", "4e", 0.2909, 0.1152, 0.9335], ["Bi", "4e", 0.4149, 0.5958, 0.8189], ["O", "4e", 0.0712, 0.1324, 0.825], ["O", "4e", 0.2163, 0.5614, 0.5748], ["O", "4e", 0.2217, 0.0466, 0.3434], ["O", "4e", 0.2683, 0.1966, 0.6136], ["O", "4e", 0.3068, 0.6419, 0.2838], ["O", "4e", 0.4187, 0.6481, 0.0304]], "relaxed_in": "r²SCAN", "starting_structure": "a calculated one from the Materials Project"}, "values": {"electron_mass_mₑ": 1.3, "electron_masses_by_direction_mₑ": {"at 5° from the normal to the bc plane": 0.71, "at 5° from c": 1.9, "along b": 2.2}, "electron_density_of_states_mass_mₑ": 1.9, "effective_density_of_conduction_states_at_300_K_per_cm3": 6.7e+19, "conduction_bottom_at": "near k = (0.5, 0, −0.28)", "distance_to_the_next_conduction_band_eV": 0.0, "hole_mass_mₑ": 2.3, "hole_masses_by_direction_mₑ": {"at 12° from the normal to the bc plane": 1.6, "at 12° from c": 2.8, "along b": 2.9}, "hole_density_of_states_mass_mₑ": 3.1, "effective_density_of_valence_states_at_300_K_per_cm3": 1.4e+20, "valence_top_at": "near k = (0.47, 0.22, 0.04)", "distance_to_the_next_valence_band_eV": 0.07}, "ground_state": {"method": "r²SCAN", "program": "dft", "energy_above_hull_meV_per_atom": 10, "magnetic_order": "none"}, "notes_on_the_results": {"notes": ["The remaining notes are on the crystal's structure and ground state.", "The crystal lies 10 meV per atom above another structure of this formula, a measured one (COD 1526458) in space group P2_1/c too but with its atoms arranged differently.", "The ground state's band edges weren't searched for again with spin–orbit coupling, so its gap with that may be too wide.", "Without spin–orbit coupling, a wide gap in r²SCAN of an oxide of Bi is typically within about 10% of the measured edge of absorption."]}, "run_times": {"this_property": ["r²SCAN single point with band energies, 7 runs (40 atoms, 18 k-points): from 12 s (bands at 1 k-point) to 2.1 min (bands at 320 k-points) on 16 vCPUs (AMD EPYC), summing to 9.1 min.", "BoltzTraP2, band interpolation and Boltzmann transport (40 atoms, 8 bands, 700 irreducible k-points): 12 s on 4 vCPUs (AMD EPYC).", "Together these used 2.4 vCPU-hours."]}}